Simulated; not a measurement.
{"formula": "MgPaI6", "space_group": "C2/m", "property": "refractive index and optical absorption", "method": {"name": "r²SCAN+rVV10 by independent particles, moved to HSE06's gap, without excitons, local fields, phonons or spin–orbit coupling", "program": "dft", "known_error": "We have no test on magnets, and in our tests on 54 other crystals with direct gaps over 1.2 eV, it missed the refractive index measured below the gap by 3% on average."}, "notes": ["Spin–orbit coupling, which is left out, splits a partly filled f shell, and may change the gap and this spectrum markedly.", "The onsets share the error of HSE06's gap. We have no test on such magnets, and in our tests on four magnetic dioxides of actinides HSE06 missed the measured gap by 0.3 eV on average.", "Coordinates of k are in the reciprocal axes of the conventional cell.", "The remaining notes are on the crystal's structure and ground state.", "Few compounds of Pa have been made, so a missing competing phase is likelier than usual.", "A partly filled 5f shell has several states in r²SCAN, and a calculation can end in one that is up to 0.1 eV per atom above the lowest, with another gap and another ranking of the magnetic orders.", "r²SCAN puts the filled 5f levels of protactinium too high and the empty ones too low, so the real gap may be much wider than r²SCAN's, as it was by 1.5 to 2 eV in our tests of three dioxides.", "With spin–orbit coupling a gap in r²SCAN+rVV10 is usually too narrow, so it needn't be nearer the real one than the gap without.", "r²SCAN+rVV10 can choose the wrong magnetic order, or give one to a crystal that really has none."], "caution": "Some of these results are doubtful; see the notes after them.", "structure": {"cell": {"a": 7.326, "b": 12.808, "c": 7.331, "beta": 109.48}, "sites": [["Mg", "2a", 0, 0, 0], ["Pa", "2d", 0, 0.5, 0.5], ["I", "4i", 0.2514, 0, 0.7517], ["I", "8j", 0.2369, 0.1635, 0.2402]], "relaxed_in": "r²SCAN+rVV10", "starting_structure": "a calculated one from the Alexandria database"}, "values": {"refractive_index_at_long_wavelengths": 2.02, "electronic_permittivity": 4.06, "refractive_index_at_589_nm": 2.08, "refractive_index_at_589_nm_by_polarisation": {"along b": 2.03, "at 53° from c": 2.09, "at 34° from a": 2.11}, "birefringence_at_long_wavelengths": 0.07, "birefringence_at_589_nm": 0.084, "abbe_number": 23, "onset_of_direct_absorption_at_1_per_μm_eV": 4.14, "onset_above_band_gap_eV": 1.2, "onset_of_direct_absorption_at_10_per_μm_eV": 4.41, "direct_absorption_at_589_nm_per_μm": 0, "efficiency_of_an_ideal_solar_cell_0.5_μm_thick_by_direct_absorption_percent": 0.8}, "ground_state": {"method": "r²SCAN+rVV10", "program": "dft", "energy_above_hull_meV_per_atom": 33, "magnetic_order": "ferromagnetic", "kind_of_order_is_decided_in_this_method": false}, "notes_on_the_results": {"notes": ["Every transition is moved up by 1.88 eV, which makes the least direct gap 2.95 eV, as in HSE06. That is also its band gap, to within 0.02 eV.", "The transition across r²SCAN+rVV10's least direct gap, at the zone-boundary point k = (0, 1, 0.5), is forbidden or nearly so: its Kane energy 2|p|²/m is under 0.01 eV. The first transition at that point whose mean Kane energy is 1 eV or more lies 2.82 eV higher.", "Direct absorption that is under 1 per μm, but can still matter in a thick piece, begins at the least direct gap of 2.95 eV.", "Some polarisation reaches 1 per μm at 3.77 eV, but from 3.86 to 4.10 eV none does, and only at 4.20 eV do they all. The first polarisation lies at 35° from c and the last at 50° from c, 85° apart. In between, the strongest absorption falls back to 0.83 per μm, at 4.00 eV.", "Up to 10 eV, the mean ε₂, smoothed by 0.1 eV, has peaks of 2.4 at 5.1 eV, 5.5 at 6.2 eV and 7.3 at 9.2 eV.", "Sunlight (AM1.5G) offers 2.2 mA/cm² above the band gap of 2.94 eV, of which a film 500 nm thick on a mirror, with no reflection at its front, absorbs 0.3. With only the radiative loss of a perfect absorber with that gap, a film's efficiency would be 0.8%. That is as uncertain as the absorption near the edge.", "The shift exceeds the gap that it corrects, so the strength of the absorption near the edge is uncertain. Where that absorption is strong, the index is uncertain too, even at long wavelengths. In a magnet one shift for all transitions is crude, and those within an ion's own shell, which colour many such crystals, are missing. Local fields would lower the index and the absorption most for light polarised perpendicular to its layers. In our tests on four layered semiconductors, that index less the one within the layers was 0.2 to 0.6 too high, so a large birefringence may be half the real one, and a small one many times too small or of the wrong sign. With Pa, spin–orbit coupling could lower the edge by anything from almost nothing to about 1.2 eV, and no value from this spectrum is corrected for that. If p, d or f levels of Pa and I form a band edge, spin–orbit coupling mixes them, which can brighten a weak or forbidden transition, though not one that parity forbids, and can shrink the spread between polarisations. r²SCAN+rVV10 misplaces the f levels of Pa, so the transitions from or to them are unreliable.", "A weaker band lies below the main absorption, and the onset at 1 per μm may be either's.", "The remaining notes are on the crystal's structure and ground state.", "The ground state's moments on protactinium are the spins alone, without the orbital moments that spin–orbit coupling brings. The real moments on protactinium, and their order, may be quite different, or they may vanish.", "The magnetic order is undecided, since the lowest states are too close to rank with confidence. The spins lie 7.3 Å or more apart and hardly couple, so they would be paramagnetic at all but the lowest temperatures."]}, "run_times": {"this_property": ["HSE06 single point with band energies, 2 runs (8 atoms, 3×3×3 k-mesh, bands at 8 k-points, spin-polarised): 5.3 to 7.6 min each on 16 vCPUs (Intel Xeon).", "PBEsol+U single point, 2 runs (8 atoms, 8 k-points, spin-polarised): 21 to 24 s each on 4 vCPUs (Intel Xeon).", "PBEsol+U search for the lowest filling of the orbitals (8 atoms, 8 k-points, spin-polarised, light settings): 73 s on 4 vCPUs (Intel Xeon).", "r²SCAN+rVV10 single point with independent-particle optics, 2 runs (8 atoms, 120 k-points, spin-polarised): 94 s (1 k-point for the optics, 27 empty bands) and 9.6 min (67 empty bands, k·p interpolation between the k-points) on 16 vCPUs (Intel Xeon).", "Together these used 6.5 vCPU-hours."]}}